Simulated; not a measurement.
{"formula": "Hf5Ge3B", "space_group": "P6_3/mcm", "property": "relaxed structure and formation energy", "method": {"name": "r²SCAN", "program": "dft", "known_error": "On alloys and other crystals with few anions or none in our tests, it missed measured formation enthalpies by 0.05 eV per atom and volumes by 1.5% on average. Its competing phases and elements may have used any of our builds. Put on one zero, their energies agreed within 0.13 meV per atom in nine of ten, but about one magnetic run in fifty ended in another state."}, "notes": ["A learned potential took the relaxation's first steps, and DFT finished it. No distortion of lower symmetry was looked for, except any that an order of spins or orbitals brings, so the crystal may be unstable against one.", "The values with spin–orbit coupling rest on a further run, with no atom moved. All the others leave it out.", "The hull is built from a list of measured and predicted phases of these elements, in the same method. Most of those were relaxed by a learned potential and then loosely by DFT, which in a few left the potential's cell as it was.", "In our tests the cohesive energies of 22 transition metals missed by 0.4 eV per atom on average, and a compound carries its elements' errors in proportion.", "The states at the Fermi level are averaged over about 0.1 eV.", "A label such as Hf1 counts that element's sites, in the structure's order.", "Our list of phases has no other structure of this formula, so none was compared."], "values": {"formation_energy_eV_per_atom": -0.8, "energy_above_hull_meV_per_atom": 10, "cohesive_energy_eV_per_atom": 6.32, "band_gap_eV": 0.0, "states_at_fermi_level_per_eV_per_atom": 0.53, "unenhanced_sommerfeld_coefficient_mJ_per_K2_per_mol_of_atoms": 1.24, "density_g_per_cm3": 12.0, "volume_Å3_per_atom": 17.24, "magnetic_order": "none", "formation_energy_with_spin_orbit_eV_per_atom": -0.802, "band_gap_with_spin_orbit_eV": 0.0, "states_at_fermi_level_with_spin_orbit_per_eV_per_atom": 0.52, "dimensions_of_bonding": 3, "is_polar": false, "nearest_neighbours_Å": {"Hf–B": 2.38, "Hf–Ge": 2.78, "Hf–Hf": 2.79}, "neighbours": {"Hf1": "8 Hf (2 at 2.79 and 6 at 3.41 Å) and 6 Ge at 2.82 Å", "Hf2": "2 B at 2.38 Å (72° apart), 5 Ge (2 at 2.78, 1 at 2.90 and 2 at 3.06 Å) and 10 Hf (2 at 3.34, 4 at 3.39 and 4 at 3.41 Å)", "Ge": "9 Hf at 2.78 to 3.06 Å", "B": "6 Hf at 2.38 Å [BHf₆ octahedron]"}, "shortest_distances_of_other_pairs_Å": {"Ge–Ge": 3.24}, "lowest_mixture_of_other_formulas": [{"formula": "Hf3Ge2", "space_group": "P4/mbm", "share_of_atoms": 0.833, "formation_energy_eV_per_atom": -0.759, "structure_is_from": "the Materials Project"}, {"formula": "HfB2", "space_group": "P6/mmm", "share_of_atoms": 0.167, "formation_energy_eV_per_atom": -1.07, "structure_is_from": "the Materials Project"}], "energy_above_that_mixture_meV_per_atom": 10}, "structure": {"cell": {"a": 8.013, "c": 5.582}, "sites": [["Hf", "4d", "1/3", "2/3", 0], ["Hf", "6g", 0.2407, 0, 0.25], ["Ge", "6g", 0.6021, 0, 0.25], ["B", "2b", 0, 0, 0]], "relaxed_in": "r²SCAN", "before_relaxation": {"source": "a calculated one from the Open Quantum Materials Database", "space_group": "P6_3/mcm", "cell": {"a": 8.045, "c": 5.604}, "sites": [["Hf", "4d", "1/3", "2/3", 0], ["Hf", "6g", 0.2407, 0, 0.25], ["Ge", "6g", 0.6025, 0, 0.25], ["B", "2b", 0, 0, 0]]}}, "notes_on_the_results": {"notes": ["The formation energy is relative to hcp Hf, diamond Ge and α-rhombohedral B.", "The relaxed crystal is itself among the listed phases, one from OQMD.", "No lower state came from starting with parallel or opposed spins. The first, coarse run had moments, which died in the relaxation."]}, "run_times": {"relaxation_and_ground_state": ["The learned potential PET-MAD, first guess at the structure, which DFT may not use (18 atoms): 8 s on 4 vCPUs (AMD EPYC).", "r²SCAN single point, 13 runs: from 13 s (18 atoms, 175 k-points, light settings) to 3.0 min (36 atoms, 100 k-points, spin-polarised, light settings) on 4 vCPUs, summing to 13 min.", "r²SCAN relaxation, 2 runs (18 atoms, 175 k-points, spin-polarised, 5 steps): 98 s to 2.4 min each on 4 vCPUs (Intel Xeon).", "r²SCAN single point with band energies (18 atoms, 175 k-points, bands at 78 k-points): 19 s on 16 vCPUs (AMD EPYC).", "r²SCAN single point with density of states (18 atoms, 96 k-points, 768-point k-mesh for the density of states): 30 s on 4 vCPUs (AMD EPYC 9R45).", "r²SCAN+SOC single point with density of states (18 atoms, 96 k-points, 768-point k-mesh for the density of states): 2.3 min on 4 vCPUs (AMD EPYC 9R45).", "Together these used 85 vCPU-minutes."]}}